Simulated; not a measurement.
{"material": "amorphous SiO₂/largely crystalline HfO₂ with an oxide layer of 50% Ga and 50% Nb", "family": "dipole layers between amorphous silica and largely crystalline hafnia", "design": {"dopant": "Ga", "codopant": "Nb", "share": 50}, "added_cations_1e14_per_cm2": {"Ga": 3.63, "Nb": 3.63}, "method": "Learned potentials made this structure. NEP89 quenched the two films, and PET-MAD relaxed them, and then, with every mass set to 25 u, melted the middle of the stack at 5000 K, held it at 3200 K for 4.5 ps, cooled it to 1400 K in 9 ps and then to 100 K, and relaxed it. r²SCAN at 500 eV (PAW, Γ point, dipole correction) then relaxed it for up to 12 steps, towards 0.12 eV/Å. Atoms tagged 0 stayed where the potentials put them, and those tagged 2 moved as one body. The undoped stacks' and crystalline oxides' values were calculated beforehand in the DFT code, with the same PAW files. A threshold shift is the vacuum step of a blank, which is the same stack with a layer of HfO₂, less this stack's.", "check_against_measurements": "This method missed its check: for six elements, differences between mean shifts were 0.32 V off, where 0.25 was allowed and predicting no change gives 0.44. That supports a large change's direction, and not its size. The other quantities are unchecked. No measured shift was compared for Ga. No measured shift was compared for Nb.", "limits": "There is no silicon channel, gate metal or fixed charge, and the layer was put at the interface by hand. The potentials have no explicit long-range electrostatics. PET-MAD's energies favour large dipoles more than r²SCAN's do, so it probably exaggerates differences between layers. The slab's free faces can set its gap. The melt's height is fixed by an assumed volume for each oxide, which the added thickness mostly repeats.", "note": "This is one small glass. Its step scatters from glass to glass by 0.6 to 1.2 V, depending on the layer, so only the mean of many is a prediction. A state's shares are as the DFT code divides it among the atoms, and another division would give other shares.", "zero_of_the_shifts": "The blank only adds HfO₂ to HfO₂, which should shift nothing, yet its vacuum step lies 0.26 ± 0.05 V from that of the stack with no layer, for an unknown cause. So the zero of these shifts is unsure by about that much, and those from the blank were mostly more negative than the measured ones. This layer's mean shift is negative from the blank and positive from the stack with no layer, so the calculation doesn't show which way it moves a threshold.", "threshold_shift_of_all_cells_V": {"mean": -0.053, "standard_error": 0.07, "cells": 127, "mean_from_the_stack_with_no_layer": 0.209}, "r2SCAN": {"vacuum_step_hafnia_less_silica_eV": -0.468, "slab_gap_eV": 2.862, "highest_filled_state_shares": {"Si": 0.0, "O": 0.93, "Hf": 0.07, "Ga": 0.0, "Nb": 0.0}, "lowest_empty_state_shares": {"Si": 0.01, "O": 0.31, "Hf": 0.05, "Ga": 0.0, "Nb": 0.63}, "threshold_shift_V": -0.153, "largest_force_left_eV_per_angstrom": 0.064, "dopants": {"Ga": {"effective_coordination_number": 4.07, "oxygen_bond_angstrom": 1.853, "share_of_its_oxygens_on_Si": 0.69, "share_of_its_oxygens_on_Hf": 0.5}, "Nb": {"effective_coordination_number": 4.27, "oxygen_bond_angstrom": 1.888, "share_of_its_oxygens_on_Si": 0.12, "share_of_its_oxygens_on_Hf": 0.88}}, "Si_O_Si_bridges": 40, "oxygens_on_one_Si": 16, "O_O_bonds": 0}, "structure_from_the_learned_potentials": {"cell_angstrom": [10.5, 10.5, 30.0], "elements": "Si O O Si Si O O O O Si O O O Si O Si O Si O O O O Si O Si Si Si Si O O Si O O O Si Si Si Si O O O O Si O O O Si O O O O O O O O Si O O O O O O O O O Si O Si O Si O Si O O O Hf O O Hf O Hf Hf Hf O O Hf Hf O Hf O O O Hf O Hf O O O O O Hf Hf O O Hf O Hf O O O O O O Hf Hf O O Hf O O O O O Hf O Hf O O O Hf O Hf O O O Hf Hf O O Hf O O O O Ga O O O O Ga O O O O O Ga O O Nb O O O Nb O Nb O Nb Ga", "tags": "011110101110101011011100011100110011010010000101001111111101111000100001212211212121211222211211112122212211112111122122121122222212211212112121111111111111111111111111", "positions_angstrom": [[6.169, 8.598, 8.824], [2.506, 1.434, 13.819], [9.547, 3.23, 9.885], [9.846, 0.874, 11.948], [7.488, 4.504, 13.61], [3.147, 6.063, 7.065], [2.526, 5.176, 11.192], [7.966, 6.501, 6.321], [8.988, 7.952, 11.078], [0.98, 9.058, 10.785], [5.845, 0.853, 13.273], [3.481, 0.656, 8.484], [6.814, 6.745, 11.275], [1.668, 5.991, 7.755], [9.64, 10.305, 16.551], [1.436, 3.488, 6.456], [4.306, 9.792, 12.31], [2.784, 3.033, 13.634], [7.749, 8.847, 9.015], [8.068, 5.517, 14.768], [5.34, 0.994, 10.54], [1.182, 7.552, 11.494], [9.06, 3.06, 6.801], [9.16, 4.525, 7.446], [2.323, 1.757, 8.672], [9.762, 3.807, 11.387], [5.549, 5.862, 11.717], [1.326, 6.129, 10.724], [2.502, 4.258, 5.443], [5.231, 5.897, 5.665], [9.118, 8.136, 9.474], [8.504, 4.298, 12.32], [0.892, 1.212, 9.194], [1.892, 6.64, 9.235], [7.597, 8.061, 11.871], [1.18, 5.439, 14.64], [6.396, 6.218, 6.809], [5.676, 0.066, 11.819], [6.425, 4.864, 7.746], [9.197, 1.808, 7.835], [0.028, 8.944, 9.44], [5.918, 7.503, 7.664], [6.14, 3.351, 7.169], [2.119, 2.193, 7.12], [5.834, 2.175, 8.238], [3.004, 2.956, 9.644], [3.899, 4.96, 6.092], [6.834, 9.485, 11.581], [10.445, 3.09, 5.861], [4.702, 3.563, 6.42], [6.032, 5.118, 13.083], [1.555, 4.086, 13.763], [0.05, 5.196, 11.051], [10.422, 2.442, 12.09], [4.37, 6.952, 12.289], [3.507, 3.948, 10.844], [4.941, 4.76, 10.676], [9.155, 0.788, 10.446], [7.493, 2.953, 6.286], [3.89, 3.369, 14.814], [2.483, 9.373, 10.336], [5.16, 8.102, 9.966], [0.395, 4.897, 15.942], [9.209, 6.753, 8.653], [0.376, 6.528, 6.834], [5.028, 0.92, 8.903], [0.46, 10.171, 11.874], [9.854, 1.72, 9.317], [5.696, 10.062, 8.403], [9.309, 6.097, 7.204], [1.32, 4.409, 7.815], [9.872, 4.27, 16.981], [7.416, 10.037, 22.74], [7.194, 3.113, 14.29], [2.162, 2.301, 24.505], [5.666, 3.673, 23.03], [4.049, 5.469, 19.796], [3.989, 2.911, 18.897], [3.918, 6.256, 24.133], [1.867, 3.544, 20.745], [2.165, 3.671, 23.032], [3.74, 7.435, 20.312], [9.165, 8.923, 23.033], [5.886, 5.744, 17.742], [5.668, 5.111, 24.556], [7.58, 1.623, 20.453], [2.258, 4.598, 19.136], [7.414, 7.511, 22.548], [0.418, 6.258, 24.133], [0.413, 7.51, 22.548], [9.165, 7.552, 24.506], [3.773, 8.039, 18.394], [4.21, 7.079, 14.382], [5.667, 10.361, 24.555], [0.595, 1.808, 20.52], [2.163, 9.866, 16.754], [2.782, 4.151, 17.168], [0.198, 6.534, 13.976], [2.162, 7.551, 24.508], [0.129, 4.273, 18.463], [2.165, 8.922, 23.034], [7.417, 6.258, 24.132], [3.91, 7.51, 22.549], [5.602, 8.207, 20.742], [0.416, 1.008, 24.13], [0.415, 10.036, 22.742], [0.388, 7.833, 20.419], [7.036, 5.592, 20.057], [2.222, 8.619, 20.946], [5.848, 3.23, 17.088], [0.412, 2.26, 22.546], [9.159, 2.895, 16.61], [9.262, 3.394, 20.931], [7.709, 9.699, 17.04], [8.842, 4.708, 19.571], [9.165, 10.361, 24.556], [3.909, 2.26, 22.547], [7.491, 7.573, 20.349], [0.417, 4.787, 22.743], [2.166, 10.36, 24.557], [9.052, 8.735, 20.945], [5.663, 2.303, 24.501], [8.626, 5.311, 17.418], [5.627, 4.279, 19.188], [2.168, 5.11, 24.557], [3.916, 1.009, 24.131], [9.163, 2.303, 24.502], [3.916, 4.786, 22.742], [5.663, 7.552, 24.504], [9.166, 3.674, 23.03], [7.597, 0.673, 18.419], [7.416, 1.009, 24.129], [3.915, 10.036, 22.743], [9.433, 6.438, 20.19], [5.882, 0.65, 20.743], [5.665, 8.924, 23.032], [4.024, 0.277, 14.252], [7.411, 2.262, 22.545], [5.61, 3.274, 20.924], [4.146, 1.562, 20.512], [9.167, 5.111, 24.556], [5.721, 9.396, 16.737], [7.416, 4.788, 22.74], [3.752, 8.916, 14.808], [7.527, 1.372, 14.126], [4.09, 0.243, 18.831], [7.48, 3.166, 18.976], [0.792, 1.507, 18.478], [0.289, 9.004, 18.804], [7.566, 2.184, 17.215], [8.8, 0.626, 13.123], [1.712, 6.421, 19.706], [5.805, 6.832, 15.426], [8.432, 7.931, 15.992], [2.271, 0.879, 20.812], [3.828, 8.457, 11.066], [7.873, 8.013, 13.419], [4.056, 1.05, 16.154], [4.009, 9.618, 17.462], [3.559, 3.099, 12.215], [9.356, 0.836, 20.593], [7.435, 7.911, 18.272], [4.073, 2.909, 16.668], [7.261, 0.87, 15.841], [7.165, 6.529, 16.742], [2.623, 6.132, 14.935], [0.599, 10.37, 17.631], [9.051, 7.11, 14.429]]}, "structure_after_r2SCAN": {"cell_angstrom": [10.5, 10.5, 30.0], "elements": "Si O O Si Si O O O O Si O O O Si O Si O Si O O O O Si O Si Si Si Si O O Si O O O Si Si Si Si O O O O Si O O O Si O O O O O O O O Si O O O O O O O O O Si O Si O Si O Si O O O Hf O O Hf O Hf Hf Hf O O Hf Hf O Hf O O O Hf O Hf O O O O O Hf Hf O O Hf O Hf O O O O O O Hf Hf O O Hf O O O O O Hf O Hf O O O Hf O Hf O O O Hf Hf O O Hf O O O O Ga O O O O Ga O O O O O Ga O O Nb O O O Nb O Nb O Nb Ga", "tags": "011110101110101011011100011100110011010010000101001111111101111000100001212211212121211222211211112122212211112111122122121122222212211212112121111111111111111111111111", "positions_angstrom": [[6.169, 8.598, 8.824], [2.635, 1.119, 13.793], [9.535, 3.22, 9.879], [9.887, 0.803, 11.916], [7.504, 4.266, 13.623], [3.147, 6.063, 7.065], [2.57, 5.128, 11.195], [7.966, 6.501, 6.321], [9.01, 7.887, 11.067], [1.028, 8.996, 10.758], [5.892, 0.615, 13.324], [3.481, 0.656, 8.484], [6.874, 6.586, 11.262], [1.668, 5.991, 7.755], [9.873, 9.746, 16.623], [1.436, 3.488, 6.456], [4.326, 9.65, 12.281], [2.933, 2.719, 13.694], [7.749, 8.847, 9.015], [8.137, 5.166, 14.829], [5.388, 0.89, 10.556], [1.192, 7.497, 11.503], [9.06, 3.06, 6.801], [9.16, 4.525, 7.446], [2.323, 1.757, 8.672], [9.778, 3.749, 11.392], [5.611, 5.722, 11.727], [1.354, 6.075, 10.734], [2.502, 4.258, 5.443], [5.231, 5.897, 5.665], [9.118, 8.134, 9.477], [8.499, 4.2, 12.308], [0.892, 1.212, 9.194], [1.892, 6.64, 9.235], [7.649, 7.89, 11.911], [1.311, 5.097, 14.713], [6.396, 6.218, 6.809], [5.705, -0.084, 11.824], [6.425, 4.864, 7.746], [9.197, 1.808, 7.835], [0.041, 8.916, 9.436], [5.918, 7.503, 7.664], [6.14, 3.351, 7.169], [2.119, 2.193, 7.12], [5.834, 2.175, 8.238], [3.004, 2.932, 9.656], [3.899, 4.96, 6.092], [6.872, 9.315, 11.671], [10.445, 3.09, 5.861], [4.702, 3.563, 6.42], [6.06, 5.006, 13.142], [1.683, 3.732, 13.876], [0.09, 5.129, 11.079], [10.442, 2.376, 12.059], [4.446, 6.8, 12.289], [3.524, 3.863, 10.895], [4.988, 4.615, 10.709], [9.164, 0.756, 10.424], [7.493, 2.953, 6.286], [4.079, 2.944, 14.858], [2.54, 9.248, 10.306], [5.215, 8.068, 9.987], [0.574, 4.573, 16.053], [9.209, 6.753, 8.653], [0.376, 6.528, 6.834], [5.028, 0.92, 8.903], [0.525, 10.132, 11.816], [9.854, 1.72, 9.317], [5.696, 10.062, 8.403], [9.309, 6.097, 7.204], [1.32, 4.409, 7.815], [10.077, 3.812, 17.033], [7.692, 9.267, 22.836], [7.186, 2.838, 14.197], [2.438, 1.532, 24.601], [5.942, 2.903, 23.126], [4.302, 4.808, 19.917], [4.247, 2.323, 18.923], [4.194, 5.487, 24.229], [2.139, 2.83, 20.81], [2.442, 2.902, 23.128], [4.024, 6.768, 20.409], [9.441, 8.153, 23.129], [6.105, 5.152, 17.852], [5.945, 4.342, 24.652], [7.827, 0.976, 20.512], [2.513, 3.945, 19.227], [7.691, 6.742, 22.644], [0.694, 5.488, 24.229], [0.689, 6.74, 22.644], [9.442, 6.783, 24.602], [4.101, 7.467, 18.509], [4.418, 6.656, 14.416], [5.944, 9.592, 24.651], [0.856, 1.094, 20.609], [2.393, 9.227, 16.794], [2.978, 3.619, 17.24], [0.283, 6.126, 14.009], [2.439, 6.782, 24.604], [0.349, 3.675, 18.5], [2.441, 8.152, 23.13], [7.694, 5.488, 24.228], [4.187, 6.74, 22.645], [5.878, 7.526, 20.875], [0.692, 0.239, 24.226], [0.692, 9.266, 22.838], [0.665, 7.169, 20.498], [7.303, 4.944, 20.15], [2.5, 7.912, 21.049], [6.104, 2.672, 17.12], [0.688, 1.49, 22.642], [9.369, 2.452, 16.574], [9.529, 2.706, 21.009], [7.898, 9.203, 17.05], [9.12, 4.049, 19.669], [9.442, 9.592, 24.652], [4.186, 1.49, 22.643], [7.763, 6.912, 20.445], [0.694, 4.018, 22.839], [2.443, 9.591, 24.653], [9.327, 8.045, 21.045], [5.939, 1.533, 24.597], [8.825, 4.809, 17.514], [5.895, 3.661, 19.283], [2.445, 4.34, 24.654], [4.192, 0.239, 24.227], [9.439, 1.533, 24.598], [4.192, 4.017, 22.838], [5.94, 6.783, 24.6], [9.442, 2.904, 23.126], [7.852, 0.131, 18.45], [7.693, 0.24, 24.225], [4.191, 9.266, 22.839], [9.693, 5.792, 20.242], [6.123, -0.01, 20.766], [5.942, 8.154, 23.128], [4.122, -0.069, 14.289], [7.688, 1.492, 22.642], [5.89, 2.583, 20.988], [4.396, 0.928, 20.564], [9.443, 4.342, 24.652], [5.915, 8.962, 16.739], [7.693, 4.019, 22.836], [4.009, 8.516, 14.739], [7.592, 1.101, 14.164], [4.288, -0.304, 18.856], [7.745, 2.563, 19.035], [1.038, 0.88, 18.546], [0.569, 8.398, 18.911], [7.836, 1.671, 17.268], [8.873, 0.479, 13.091], [1.971, 5.768, 19.754], [5.897, 6.401, 15.627], [8.575, 7.469, 16.052], [2.54, 0.176, 20.867], [3.85, 8.306, 11.085], [7.972, 7.694, 13.444], [4.177, 0.596, 16.209], [4.222, 9.032, 17.53], [3.604, 2.98, 12.237], [9.59, 0.153, 20.638], [7.612, 7.391, 18.349], [4.306, 2.43, 16.722], [7.507, 0.431, 15.837], [7.33, 6.029, 16.866], [2.758, 5.814, 14.944], [0.833, 9.748, 17.703], [9.138, 6.738, 14.453]]}, "run_times": ["melt and quench of 2 cells with the learned potential PET-MAD, 64 runs (168 atoms): 3,096 to 5,842 s each on 4 vCPUs (AMD EPYC, Intel Xeon).", "r²SCAN relaxation, 127 runs (168 atoms): 116 to 860 s each on 16 vCPUs (AMD EPYC, Intel Xeon).", "HSE06 single point, 4 runs (168 atoms): 423 to 811 s each on 16 vCPUs (AMD EPYC, Intel Xeon)."]}